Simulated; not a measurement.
{"formula": "K2MnCl4F2", "space_group": "C2/m", "property": "orbital make-up of the electronic states", "method": {"name": "r²SCAN+U (U = 1.7 eV on Mn), with Löwdin's projections of the states", "program": "our DFT code", "known_error": "In our tests on eleven compounds of Cr to Ni, VASP's U, which acts on other orbitals than our DFT code's, gave the d states 1 to 9 points more of the valence edge, in one made the lowest empty state another band's, and moved the d states' centre up by up to 0.4 eV and the anion's p down by up to 0.6 in the five where those were compared, while another choice of orbitals often changes a share by 10 to 60% of itself."}, "notes": ["Our DFT code projects the states on free atoms' orbitals, made orthogonal by Löwdin's method, and our own script averages over energy, so counts and shares are approximate.", "A shell's centre is the mean energy of the middle 80% of its filled states, over all its element's atoms, and its marks are the means around their 10% and 90% points. Its count includes its share of the bonds, so a formally empty shell has one too.", "What a shell has below the lowest energy that is counted, as in the 2s bands of N, O and F, is left out, so its count can be short.", "Energies are from the valence-band top, and states are counted down to −12 eV, or −17 for K 3p. A shell may have gaps between its marks, so its centre is a mean and needn't be a level. Weight in a distant band can pull a mark far out, and the centre too.", "The U lowers the filled states of the shell that it acts on and raises the empty ones, so these figures depend on its size.", "The shares of the highest filled and the lowest empty state are means over any states that are degenerate with them. Those within 0.3 eV can differ, since a flatter band nearby can outweigh that state.", "The rest of the states lies in shells that aren't named, such as most elements' outer s, or in no orbital, as between the atoms. Most metals' empty p shells aren't projected on, so their neighbours' counts and shares take in part of that weight.", "The remaining notes are on the crystal's structure and ground state.", "In our tests on five chlorides and bromides, the gap in r²SCAN with a U was up to 1.5 eV too narrow. We have tested no fluoride, whose gap may be several eV too narrow.", "r²SCAN+U can choose the wrong magnetic order, or give one to a crystal that really has none."], "structure": {"cell": {"a": 11.303, "b": 6.782, "c": 6.779, "beta": 127.73}, "sites": [["K", "4i", 0.2497, 0, 0.7048], ["Mn", "2a", 0, 0, 0], ["Cl", "8j", 0.0306, 0.2389, 0.7947], ["F", "4i", 0.1982, 0, 0.2543]], "relaxed_in": "r²SCAN+U (U = 1.7 eV on Mn)", "starting_structure": "a calculated one from the Alexandria database"}, "values": {"filled_shells": {"K 3p": {"electrons_per_atom": 6.0, "centre_eV": -11.33, "lower_mark_eV": -11.4, "upper_mark_eV": -11.3}, "Mn 3d": {"electrons_per_atom": 4.9, "centre_eV": -4.02, "lower_mark_eV": -5.3, "upper_mark_eV": -1.7}, "Cl 3p": {"electrons_per_atom": 5.5, "centre_eV": -1.55, "lower_mark_eV": -3.5, "upper_mark_eV": -0.6}, "F 2p": {"electrons_per_atom": 5.6, "centre_eV": -3.14, "lower_mark_eV": -5.0, "upper_mark_eV": -1.5}}, "shares_within_0.3_eV_of_the_valence_band_top_percent": {"Cl 3p": 99}, "shares_within_0.3_eV_of_the_conduction_band_bottom_percent": {"Cl 3p": 62, "Mn 3d": 36, "the rest": 2}, "shares_of_the_highest_filled_state_percent": {"Cl 3p": 100}, "shares_of_the_lowest_empty_state_percent": {"Cl 3p": 59, "Mn 3d": 38, "the rest": 3}}, "ground_state": {"method": "r²SCAN+U", "program": "our DFT code", "energy_above_hull_meV_per_atom": 21, "magnetic_order": "antiferromagnetic"}, "notes_on_the_results": {"notes": ["The highest energy at which K 3p holds most of the states is −11.24 eV, and the next band begins 5.95 eV above that."]}, "run_times": {"this_property": ["Our DFT code, r²SCAN+U single point with density of states (18 atoms, 48 k-points, 486-point k-mesh for the density of states, spin-polarised): 1.8 min on 16 vCPUs (Intel Xeon)."]}}